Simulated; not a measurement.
{"formula": "CuI2Cl", "space_group": "P2_1/m", "property": "relaxed structure and formation energy", "method": {"name": "r²SCAN+rVV10", "program": "dft", "known_error": "On layered crystals in our tests, it missed measured formation enthalpies by 0.08 eV per atom and volumes by 1.9% on average. Its competing phases and elements may have used any of our builds. Put on one zero, their energies agreed within 0.13 meV per atom in nine of ten, but about one magnetic run in fifty ended in another state."}, "notes": ["The values with spin–orbit coupling rest on a further run, with no atom moved. All the others leave it out.", "The hull is built from a list of measured and predicted phases of these elements, in the same method. Most of those were relaxed by a learned potential and then loosely by DFT, which in a few left the potential's cell as it was.", "In our tests the cohesive energies of 22 transition metals missed by 0.4 eV per atom on average, and a compound carries its elements' errors in proportion.", "The formation energy is relative to fcc Cu, solid I₂ and Cl₂ molecules.", "Our list of phases has no other structure of this formula, so none was compared.", "r²SCAN binds monovalent Cu in halides too weakly against divalent Cu and the metal, by 0.3 to 0.5 eV for each Cu atom in our tests against measurement. So it makes the real CuCl, CuBr and CuI unstable, and halides with less Cu too stable."], "caution": "Some of these results are doubtful; see the notes after them.", "values": {"formation_energy_eV_per_atom": -0.297, "energy_above_hull_meV_per_atom": 68, "cohesive_energy_eV_per_atom": 2.38, "band_gap_eV": 0.65, "gap_is_direct": false, "least_direct_gap_eV": 0.91, "density_g_per_cm3": 4.99, "volume_Å3_per_atom": 29.36, "magnetic_order": "none", "formation_energy_with_spin_orbit_eV_per_atom": -0.295, "band_gap_with_spin_orbit_eV": 0.61, "least_direct_gap_with_spin_orbit_eV": 0.89, "dimensions_of_bonding": 2, "is_polar": false, "nearest_neighbours_Å": {"Cu–Cl": 2.3, "Cu–I": 2.55}, "neighbours": {"Cu": "2 Cl at 2.30 and 2.37 Å and 2 I at 2.55 Å [CuCl₂I₂ tetrahedron, angles 107 to 117°]", "I": "1 Cu at 2.55 Å and 1 I at 2.79 Å (Cu–I–I 100°)", "Cl": "2 Cu at 2.30 and 2.37 Å (117° apart)"}, "shortest_distances_of_other_pairs_Å": {"Cu–Cu": 3.99}, "lowest_mixture_of_other_formulas": [{"formula": "CuCl2", "space_group": "C2/m", "share_of_atoms": 0.375, "formation_energy_eV_per_atom": -0.804, "structure_is_from": "the Materials Project"}, {"formula": "I2", "share_of_atoms": 0.333}, {"formula": "Cu3I4", "space_group": "P-43m", "share_of_atoms": 0.292, "formation_energy_eV_per_atom": -0.217, "structure_is_from": "OQMD"}], "energy_above_that_mixture_meV_per_atom": 68}, "structure": {"cell": {"a": 3.99, "b": 12.019, "c": 5.002, "beta": 101.77}, "sites": [["Cu", "2e", 0.0881, 0.25, 0.3723], ["I", "4f", 0.1696, 0.0798, 0.6817], ["Cl", "2e", 0.5349, 0.25, 0.1238]], "relaxed_in": "r²SCAN+rVV10", "before_relaxation": {"source": "a calculated one from the Alexandria database", "space_group": "P2_1/m", "cell": {"a": 4.072, "b": 12.435, "c": 5.35, "beta": 105.96}, "sites": [["Cu", "2e", 0.001, 0.25, 0.3816], ["I", "4f", 0.1393, 0.084, 0.6758], ["Cl", "2e", 0.4312, 0.25, 0.1355]]}}, "notes_on_the_results": {"notes": ["DFT reaches this structure both by itself and after a learned potential has taken the relaxation's first steps. No distortion of lower symmetry was looked for, except any that an order of spins or orbitals brings, so the crystal may be unstable against one.", "With a gap as narrow as this crystal's, r²SCAN+rVV10 can put the wrong valley lowest, as it does in Ge.", "The crystal's relaxation moved far from the starting structure.", "Through its 2 I and 2 Cl, Cu shares corners with 2 Cu (Cu–Cl–Cu 117°).", "The strongest bonds, judged by their lengths, form layers, and the shortest contact between those is I–Cl at 3.14 Å.", "No lower state came from starting with parallel or opposed spins.", "The band gap is indirect, from the zone-boundary point k = (0, 0, 0.5) to the zone-boundary point k = (0.5, 0, 0). The least direct gap lies at the zone-boundary point k = (0, 0, 0.5). Here k is in the reciprocal axes of the conventional cell.", "At its size, the gap in r²SCAN+rVV10 is typically 20 to 40% too narrow, by our tests, and can be under half the real one."]}, "run_times": {"relaxation_and_ground_state": ["The learned potential PET-MAD, first guess at the structure, which DFT may not use (8 atoms): 11 s on 4 vCPUs (Intel Xeon).", "r²SCAN+rVV10 single point, 7 runs (8 atoms): from 12 s (60 k-points, light settings) to 28 s (160 k-points) on 4 vCPUs (Intel Xeon), summing to 2.4 min.", "r²SCAN+rVV10 single point (16 atoms, 36 k-points, spin-polarised, light settings): 7 s on 16 vCPUs (Intel Xeon).", "r²SCAN+rVV10 relaxation, 3 runs (8 atoms): from 10 s (48 k-points, 6 steps) to 27 s (80 k-points, 9 steps) on 16 vCPUs (Intel Xeon), summing to 48 s.", "r²SCAN+rVV10 relaxation (8 atoms, 40 k-points, 5 steps): 24 s on 4 vCPUs (Intel Xeon).", "r²SCAN+rVV10 single point with band energies (8 atoms, 96 k-points, bands at 194 k-points): 9 s on 16 vCPUs (AMD EPYC).", "r²SCAN+rVV10 single point with band energies (8 atoms, 96 k-points, bands at 41 k-points): 29 s on 4 vCPUs (Intel Xeon).", "r²SCAN+rVV10+SOC single point with band energies (8 atoms, 60 k-points, bands at 14 k-points): 13 s on 16 vCPUs (Intel Xeon).", "Together these used 34 vCPU-minutes."]}}